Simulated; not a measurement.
{"formula": "FeAl2Se4", "space_group": "I-4", "property": "electric field gradients and quadrupole couplings", "method": {"name": "r²SCAN", "program": "dft", "known_error": "In our tests on 74 crystals, none a known magnet or with a U, 83 quadrupole couplings lay typically 10% from the measured ones, but small ones can be far off, and in four salts with nearly degenerate d orbitals Fe's Mössbauer splittings were mostly 1.6 to 3 times too large."}, "notes": ["The gradients are for atoms at rest. Vzz is the tensor's principal value of largest size. A coupling is the size of eQVzz/h, for the isotope's tabulated quadrupole moment Q (Stone, IAEA, INDC(NDS)-0833, 2021). A site's number counts its element's sites in the structure's order.", "The gradients are those of the magnetic state, whose order, uneven filling of the orbitals or slight distortion can give a site a gradient or an asymmetry that the structure's symmetry forbids. Where it makes a site's atoms differ, the largest is given. An NQR line leaves out the hyperfine field of that order, which would split it.", "The remaining notes are on the crystal's structure and ground state.", "r²SCAN can choose the wrong magnetic order, or give one to a crystal that really has none."], "caution": "The crystal's structure or ground state is in some doubt; see the notes after the results.", "structure": {"cell": {"a": 5.661, "c": 10.698}, "sites": [["Fe", "2a", 0, 0, 0], ["Al", "2b", 0, 0, 0.5], ["Al", "2c", 0, 0.5, 0.25], ["Se", "8g", 0.2414, 0.2479, 0.63]], "relaxed_in": "r²SCAN", "starting_structure": "a calculated one from the Alexandria database"}, "values": {"sites": {"Fe": {"Vzz_1e21_V_per_m2": -15.5, "asymmetry": 0.04}, "Al1": {"Vzz_1e21_V_per_m2": 0.125, "asymmetry": 0.0, "Vzz_axis": "along c", "isotope": "27Al", "quadrupole_coupling_size_MHz": 0.443, "highest_NQR_line_MHz": 0.133}, "Al2": {"Vzz_1e21_V_per_m2": 0.095, "asymmetry": 0.06, "Vzz_axis": "along c", "isotope": "27Al", "quadrupole_coupling_size_MHz": 0.336, "highest_NQR_line_MHz": 0.101}, "Se": {"Vzz_1e21_V_per_m2": -14.4, "asymmetry": 0.56}}}, "ground_state": {"method": "r²SCAN", "program": "dft", "energy_above_hull_meV_per_atom": 13, "magnetic_order": "antiferromagnetic"}, "notes_on_the_results": {"notes": ["By Löwdin's projections, Al1's p orbital along the axis of Vzz holds 0.54 electrons, and the two across it 0.56 each on average; Al2's p orbital along the axis of Vzz holds 0.57 electrons, and the two across it 0.55 each on average. These counts move charge from anions to cations, so they compare only between sites with like neighbours, and to about 0.03 electron. In our tests an imbalance of under 0.2 electron followed the gradient poorly.", "The remaining notes are on the crystal's structure and ground state.", "Without a U, the gap in r²SCAN of a compound with moments on an open d shell can be several times too narrow."]}, "run_times": {"this_property": ["r²SCAN single point with electric field gradients (14 atoms, 128 k-points, spin-polarised): 84 s on 16 vCPUs (AMD EPYC).", "r²SCAN single point (14 atoms, 128 k-points, spin-polarised): 95 s on 16 vCPUs (AMD EPYC).", "Together these used 48 vCPU-minutes."]}}